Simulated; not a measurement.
{"formula": "AgPbCl3", "space_group": "Cm", "property": "relaxed structure and formation energy", "method": {"name": "r²SCAN+rVV10", "program": "dft"}, "notes": ["A learned potential took the relaxation's first steps, and DFT finished it. No distortion of lower symmetry was looked for, except any that an order of spins or orbitals brings, so the crystal may be unstable against one.", "The values with spin–orbit coupling rest on a further run, with no atom moved. All the others leave it out. In our tests on four compounds of Pb, formation energies lay 0.12 eV per atom below measured enthalpies on average without the coupling, and 0.03 below with it.", "The hull is built from a list of measured and predicted phases of these elements, in the same method. Most of those were relaxed by a learned potential and then loosely by DFT, which in a few left the potential's cell as it was.", "In our tests the cohesive energies of 22 transition metals missed by 0.4 eV per atom on average, and a compound carries its elements' errors in proportion.", "Without spin–orbit coupling, which lowers free atoms of Tl, Pb, Bi and Po, the cohesive energy is too high.", "A label such as Cl1 counts that element's sites, in the structure's order.", "The formation energy is relative to fcc Ag, fcc Pb and Cl₂ molecules.", "r²SCAN+rVV10 puts Cu's and Ag's filled d levels too high, so such a compound's gap is typically 1 to 2 eV too narrow, and can close.", "With spin–orbit coupling a gap in r²SCAN+rVV10 is usually too narrow, so it needn't be nearer the real one than the gap without."], "caution": "Some of these results are doubtful; see the notes after them.", "structure": {"cell": {"a": 12.578, "b": 4.123, "c": 5.687, "beta": 110.53}, "sites": [["Ag", "2a", 0, 0, 0], ["Pb", "2a", 0.317, 0, 0.3645], ["Cl", "2a", 0.3458, 0, 0.8988], ["Cl", "2a", 0.649, 0, 0.1463], ["Cl", "2a", 0.9871, 0, 0.4996]], "relaxed_in": "r²SCAN+rVV10", "before_relaxation": {"source": "a calculated one from the Alexandria database", "space_group": "P1", "cell": {"a": 4.385, "b": 5.705, "c": 7.127, "alpha": 109.3, "beta": 91.19, "gamma": 90.08}, "sites": [["Ag", "1a", 0, 0, 0], ["Pb", "1a", 0.5127, 0.6495, 0.3445], ["Cl", "1a", 0.0193, 0.8412, 0.6218], ["Cl", "1a", 0.5107, 0.0854, 0.2328], ["Cl", "1a", 0.9995, 0.5187, 0.0578]]}}, "values": {"formation_energy_eV_per_atom": -1.072, "energy_above_hull_meV_per_atom": 75, "cohesive_energy_eV_per_atom": 3.11, "band_gap_eV": 3.07, "gap_is_direct": false, "least_direct_gap_eV": 3.2, "density_g_per_cm3": 5.07, "volume_Å3_per_atom": 27.62, "magnetic_order": "none", "formation_energy_with_spin_orbit_eV_per_atom": -1.009, "band_gap_with_spin_orbit_eV": 2.32, "least_direct_gap_with_spin_orbit_eV": 2.4, "dimensions_of_bonding": 3, "is_polar": true, "nearest_neighbours_Å": {"Ag–Cl": 2.71, "Pb–Cl": 2.8}, "neighbours": {"Ag": "6 Cl at 2.71 to 2.90 Å [AgCl₆ octahedron, angles 82 to 99°]", "Pb": "6 Cl at 2.80 to 2.93 Å [PbCl₆ octahedron, angles 85 to 104°]", "Cl1": "2 Ag at 2.75 Å and 2 Pb at 2.80 and 2.93 Å", "Cl2": "2 Ag at 2.71 Å and 2 Pb at 2.90 Å", "Cl3": "2 Ag at 2.79 and 2.90 Å and 2 Pb at 2.87 Å"}, "shortest_distances_of_other_pairs_Å": {"Ag–Pb": 3.79}, "lowest_mixture_of_other_formulas": [{"formula": "PbCl2", "space_group": "Pnma", "share_of_atoms": 0.6, "formation_energy_eV_per_atom": -1.464, "structure_is_from": "the Materials Project"}, {"formula": "AgCl", "space_group": "Fm-3m", "share_of_atoms": 0.4, "formation_energy_eV_per_atom": -0.673, "structure_is_from": "the Materials Project"}], "energy_above_that_mixture_meV_per_atom": 75}, "notes_on_the_results": {"notes": ["The crystal's relaxation moved far from the starting structure.", "The crystal's relaxation began in space group P1 with 5 atoms in the primitive cell, and ended within 0.03 Å of the higher symmetry of space group Cm.", "Through its 6 Cl, Ag shares edges with 2 Ag and 5 Pb, and corners with 2 Ag (Ag–Cl–Ag 174°) and 2 Pb. Through its 6 Cl, Pb shares edges with 5 Ag and 2 Pb, and corners with 2 Ag and 2 Pb (Pb–Cl–Pb 166°).", "Another structure of this formula, one from Alexandria in space group R3c, lies 24 meV per atom below the crystal. That structure has a formation energy of −1.096 eV per atom and 27.2 Å³ per atom, and is listed with 10 atoms in its primitive cell. On its own mesh of k-points, that structure's gap is 3.2 eV in r²SCAN+rVV10.", "No moments survive from a start with parallel spins.", "The band gap is indirect, from a point near k = (0.11, 0.45, −0.5) to a point near k = (0.69, 0, 0.28). The least direct gap lies at the zone-boundary point k = (0.5, 0.5, −0.5). Here k is in the reciprocal axes of the conventional cell."], "on_the_method": {"known_error": "On compounds with a large volume per atom in our tests, it missed measured formation enthalpies by 0.06 eV per atom and volumes by 1.7% on average. Its competing phases and elements may have used any of our builds. Put on one zero, their energies agreed within 0.13 meV per atom in nine of ten, but about one magnetic run in fifty ended in another state."}}, "run_times": {"relaxation_and_ground_state": ["The learned potential PET-MAD, first guess at the structure, which DFT may not use (5 atoms): 13 s on 4 vCPUs (AMD EPYC).", "r²SCAN+rVV10 single point, 2 runs (5 atoms): 5 s (48 k-points) and 36 s (60 k-points, spin-polarised) on 4 vCPUs (Intel Xeon).", "r²SCAN+rVV10 relaxation (5 atoms, 60 k-points, 13 steps): 20 s on 4 vCPUs (AMD EPYC).", "r²SCAN+rVV10 relaxation, 2 runs (5 atoms): 10 s (80 k-points, 2 steps) and 30 s (315 k-points, 7 steps) on 16 vCPUs.", "r²SCAN+rVV10 single point with band energies (5 atoms, 80 k-points, bands at 198 k-points): 5 s on 16 vCPUs (Intel Xeon).", "r²SCAN+rVV10 single point with band energies, 2 runs (5 atoms, 80 k-points): 14 s (bands at 15 k-points) and 38 s (bands at 70 k-points) on 4 vCPUs (Intel Xeon).", "r²SCAN+rVV10+SOC single point with band energies, 2 runs (5 atoms, 48 k-points): 13 s (bands at 13 k-points) and 15 s (with a search for the band edges over many further k-points) on 16 vCPUs (Intel Xeon).", "Together these used 28 vCPU-minutes."]}}